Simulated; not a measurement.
{"formula": "Al7Te10", "space_group": "R32", "property": "relaxed structure and formation energy", "method": {"name": "r²SCAN+rVV10", "program": "our DFT code", "known_error": "On compounds with a large volume per atom in our tests, it missed measured formation enthalpies by 0.06 eV per atom and volumes by 1.7% on average. Its competing phases and elements may have used any of our builds. Put on one zero, their energies agreed within 0.13 meV per atom in nine of ten, but about one magnetic run in fifty ended in another state."}, "notes": ["A learned potential took the relaxation's first steps, and DFT finished it. No distortion of lower symmetry was looked for, except any that an order of spins or orbitals brings, so the crystal may be unstable against one.", "The values with spin–orbit coupling rest on a further run, with no atom moved. All the others leave it out. In our tests on six compounds, our DFT code and VASP differed by 0.01 eV per atom on average in the coupling's effect on the formation energy.", "The hull is built from a list of measured and predicted phases of these elements, in the same method. Most of those were relaxed by a learned potential and then loosely by DFT, which in a few left the potential's cell as it was.", "A label such as Al1 counts that element's sites, in the structure's order.", "The formation energy is relative to fcc Al and trigonal Te.", "Our list of phases has no other structure of this formula, so none was compared.", "The gap in r²SCAN+rVV10 is typically 20 to 30% too narrow, by our tests."], "values": {"formation_energy_eV_per_atom": -0.52, "energy_above_hull_meV_per_atom": 0, "cohesive_energy_eV_per_atom": 3.54, "band_gap_eV": 1.73, "gap_is_direct": false, "least_direct_gap_eV": 1.77, "density_g_per_cm3": 4.45, "volume_Å3_per_atom": 32.15, "magnetic_order": "none", "formation_energy_with_spin_orbit_eV_per_atom": -0.51, "band_gap_with_spin_orbit_eV": 1.65, "least_direct_gap_with_spin_orbit_eV": 1.68, "dimensions_of_bonding": 3, "is_polar": false, "nearest_neighbours_Å": {"Al–Te": 2.56, "Al–Al": 2.58}, "neighbours": {"Al1": "1 Al at 2.58 Å and 3 Te at 2.68 Å [AlTe₃, with angles of 106°]", "Al2 and Al3": "4 Te at 2.56 to 2.67 Å [AlTe₄ tetrahedron, angles 97 to 124°]", "Te1, Te4 and Te5": "3 Al at 2.65 to 2.68 Å", "Te2 and Te3": "2 Al at 2.56 to 2.58 Å (92 to 109° apart)"}, "lowest_mixture_of_other_formulas": [{"formula": "Al2Te3", "space_group": "P2_1/c", "share_of_atoms": 0.882, "formation_energy_eV_per_atom": -0.526, "structure_is_from": "the Materials Project"}, {"formula": "AlTe", "space_group": "C2/m", "share_of_atoms": 0.118, "formation_energy_eV_per_atom": -0.438, "structure_is_by_analogy": true}], "energy_above_that_mixture_meV_per_atom": -5}, "structure": {"cell": {"a": 14.497, "c": 18.019}, "sites": [["Al", "6c", 0, 0, 0.0717], ["Al", "18f", 0.0048, 0.5905, 0.7487], ["Al", "18f", 0.0783, 0.8847, 0.2698], ["Te", "6c", 0, 0, 0.3294], ["Te", "9d", 0.4152, 0, 0], ["Te", "9e", 0.8255, 0, 0.5], ["Te", "18f", 0.0319, 0.5647, 0.3938], ["Te", "18f", 0.0574, 0.1919, 0.1289]], "relaxed_in": "r²SCAN+rVV10", "before_relaxation": {"source": "a calculated one from the Materials Project", "space_group": "R32", "cell": {"a": 14.693, "c": 18.144}, "sites": [["Al", "6c", 0, 0, 0.0718], ["Al", "18f", 0.0072, 0.5935, 0.749], ["Al", "18f", 0.0761, 0.883, 0.271], ["Te", "6c", 0, 0, 0.3284], ["Te", "9d", 0.4192, 0, 0], ["Te", "9e", 0.8206, 0, 0.5], ["Te", "18f", 0.032, 0.5648, 0.392], ["Te", "18f", 0.0613, 0.1902, 0.1299]]}}, "notes_on_the_results": {"notes": ["Through its 3 Te, Al1 shares corners with 6 Al (Al–Te–Al 108°). Through its 4 Te, Al2 shares an edge with 1 Al, and corners with 5 Al (Al–Te–Al 92 to 108°). Through its 4 Te, Al3 shares corners with 7 Al (Al–Te–Al 94 to 109°).", "The relaxed crystal is itself among the listed phases, one from the Materials Project, and the Materials Project or the COD lists a sample in its space group.", "No moments survive from a start with parallel spins.", "The band gap is indirect, from a point near k = (0.26, 0.26, 0) to a point near k = (0, 0.04, 0.76). The least direct gap lies at a point near k = (0, 0.03, 0.81). Here k is in the reciprocal axes of the conventional cell."]}, "run_times": {"relaxation_and_ground_state": ["The learned potential PET-MAD, first guess at the structure, which DFT may not use (34 atoms): 14 s on 4 vCPUs (AMD EPYC).", "Our DFT code, r²SCAN+rVV10 single point, 2 runs (34 atoms): 20 s (50 k-points) and 28 s (3×3×3 k-mesh, spin-polarised) on 16 vCPUs (AMD EPYC).", "Our DFT code, r²SCAN+rVV10 single point (34 atoms, 2×2×2 k-mesh): 24 s on 4 vCPUs (AMD EPYC).", "Our DFT code, r²SCAN+rVV10 relaxation (34 atoms, 3×3×3 k-mesh, 6 steps): 25 s on 16 vCPUs (AMD EPYC).", "Our DFT code, r²SCAN+rVV10 single point with band energies, 3 runs (34 atoms, 3×3×3 k-mesh): from 32 s (bands at 26 k-points) to 95 s (bands at 64 k-points) on 16 vCPUs (AMD EPYC), summing to 3.2 min.", "Our DFT code, r²SCAN+rVV10+SOC single point with band energies (34 atoms, 2×2×2 k-mesh, bands at 10 k-points): 62 s on 16 vCPUs (AMD EPYC).", "Together these used 89 vCPU-minutes."]}}